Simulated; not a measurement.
{"series": "Capture at the (+3/+2) level of C_Al in α-Al₂O₃, alone and with a neighbouring defect", "what_changes": "the neighbour", "about": "These values are gathered from the members' own records, and the series may have further members that aren't given here. A pair of members is compared in the methods that have both. The methods disagree on it if two put it in opposite orders, each by more than any stated margin, and it's otherwise too close to tell if one is within that margin. Signs are counted likewise. A percentage is null where the mean size is within the margin. Agreement between methods doesn't show that they're right.", "quantities": [{"quantity": "the level above the valence band, in eV", "methods_and_checks": ["DFT, in supercells of 120 to 224 sites, with the screened hybrid HSE06, r²SCAN with 1/ε∞ of exact exchange (DD-r²SCAN), the middle-range hybrid HISS and plain r²SCAN. Each has its own band edges and its own curves, along the line between the two charges' minima. A small v is a vacancy. HSE06's levels passed their lab check, missing 55 measured ones, mostly in Si, Ge and GaN, by 0.13 eV on average (10% of the gap), while HISS's and r²SCAN's failed it. HSE06's differences within a host missed by 0.14 eV, nearly their own mean size, its only three in oxides were about 0.4 eV too shallow, and no gate oxide or silicon nitride was checked."], "members": [{"member": "C_Al", "note": "Its own record has further notes. It's outside the gap in r²SCAN.", "DD-r²SCAN": 1.31, "HISS": 0.76, "r²SCAN": -0.32}, {"member": "C_Al–v_Al", "note": "Its own record has further notes. In C_Al–v_Al(+3), C has left its site. In C_Al–v_Al(+2), C has left its site. It's outside the gap in r²SCAN.", "HSE06": 0.24, "DD-r²SCAN": 1.37, "HISS": 0.81, "r²SCAN": -0.41}, {"member": "C_Al–C_Al", "note": "Its own record has further notes. It's outside the gap in r²SCAN.", "DD-r²SCAN": 1.36, "HISS": 0.8, "r²SCAN": -0.31}, {"member": "C_Al–N_O", "note": "+3 is never the stable charge. +2 is never the stable charge. Its own record has further notes.", "HSE06": 1.34, "DD-r²SCAN": 2.41, "HISS": 1.94, "r²SCAN": 0.47}, {"member": "C_Al–O_i", "note": "Its own record has further notes. It's outside the gap in r²SCAN. The search for starts, in HSE06 or r²SCAN, met a state well under its own lowest C_Al–O_i(+3), at this charge or another, in which the host had rearranged further or another defect had formed. That state wasn't taken as a start.", "HSE06": 0.53, "DD-r²SCAN": 1.54, "HISS": 0.99}, {"member": "C_Al–F_O", "note": "It's outside the gap in r²SCAN.", "DD-r²SCAN": 1.33, "HISS": 0.77}, {"member": "C_Al–Mg_Al", "note": "Its own record has further notes. It's outside the gap in r²SCAN.", "HSE06": 0.12, "DD-r²SCAN": 1.14, "HISS": 0.5, "r²SCAN": -0.47}, {"member": "C_Al–Cl_O", "note": "Its own record has further notes. In C_Al–Cl_O(+3), C has left its site. In C_Al–Cl_O(+2), C has left its site.", "HSE06": 0.66, "DD-r²SCAN": 1.74, "HISS": 1.19, "r²SCAN": 0.01}, {"member": "C_Al–Ca_Al", "note": "Its own record has further notes. It's outside the gap in r²SCAN. The search for starts, in HSE06 or r²SCAN, met a state well under its own lowest C_Al–Ca_Al(+3), at this charge or another, in which the host had rearranged further or another defect had formed. That state wasn't taken as a start. The search for starts, in HSE06 or r²SCAN, met a state well under its own lowest C_Al–Ca_Al(+2), at this charge or another, in which the host had rearranged further or another defect had formed. That state wasn't taken as a start.", "HSE06": 0.14, "HISS": 0.55, "r²SCAN": -0.43}, {"member": "C_Al–Ga_Al", "note": "Its own record has further notes. It's outside the gap in r²SCAN.", "HSE06": 0.25, "DD-r²SCAN": 1.24, "HISS": 0.68}, {"member": "C_Al–Y_Al", "note": "Its own record has further notes. It's outside the gap in r²SCAN. The search for starts, in HSE06 or r²SCAN, met a state well under its own lowest C_Al–Y_Al(+3), at this charge or another, in which the host had rearranged further or another defect had formed. That state wasn't taken as a start.", "DD-r²SCAN": 1.28, "HISS": 0.72, "r²SCAN": -0.46}, {"member": "C_Al–La_Al", "note": "Its own record has further notes. It's outside the gap in r²SCAN. The search for starts, in HSE06 or r²SCAN, met a state well under its own lowest C_Al–La_Al(+3), at this charge or another, in which the host had rearranged further or another defect had formed. That state wasn't taken as a start.", "DD-r²SCAN": 1.11, "HISS": 0.56, "r²SCAN": -0.45}]}, {"quantity": "the mean of the two charges' relaxation energies, in eV", "methods_and_checks": ["DFT, in supercells of 120 to 224 sites, with the screened hybrid HSE06, r²SCAN with 1/ε∞ of exact exchange (DD-r²SCAN), the middle-range hybrid HISS and plain r²SCAN. Each has its own band edges and its own curves, along the line between the two charges' minima. A small v is a vacancy. These missed their lab check: 20 in HSE06, mostly in GaN, were too large by 0.17 eV on average (53% of their mean), as an offset and not a factor, though changes within a host were good to 28%."], "members": [{"member": "C_Al", "note": "Its own record has further notes. HSE06's and r²SCAN's rest on an extended curve.", "HSE06": 1.23, "DD-r²SCAN": 1.58, "HISS": 1.57, "r²SCAN": 0.73}, {"member": "C_Al–v_Al", "note": "Its own record has further notes. In C_Al–v_Al(+3), C has left its site. In C_Al–v_Al(+2), C has left its site.", "HSE06": 1.04, "DD-r²SCAN": 1.53, "HISS": 1.49, "r²SCAN": 0.59}, {"member": "C_Al–C_Al", "note": "Its own record has further notes. HISS's rests on an extended curve.", "HSE06": 1.28, "DD-r²SCAN": 1.63, "HISS": 1.63, "r²SCAN": 0.65}, {"member": "C_Al–N_O", "note": "+3 is never the stable charge. +2 is never the stable charge. Its own record has further notes. r²SCAN's rests on an extended curve.", "HSE06": 2.1, "DD-r²SCAN": 2.35, "HISS": 2.34, "r²SCAN": 1.89}, {"member": "C_Al–O_i", "note": "Its own record has further notes. HSE06's and r²SCAN's rest on an extended curve.", "HSE06": 1.55, "DD-r²SCAN": 1.83, "HISS": 1.82}, {"member": "C_Al–F_O", "note": "HSE06's and r²SCAN's rest on an extended curve.", "HSE06": 1.37, "DD-r²SCAN": 1.63, "HISS": 1.62, "r²SCAN": 1.0}, {"member": "C_Al–Mg_Al", "note": "Its own record has further notes. HSE06's and r²SCAN's rest on an extended curve.", "HSE06": 1.16, "DD-r²SCAN": 1.56, "HISS": 1.55, "r²SCAN": 0.62}, {"member": "C_Al–Cl_O", "note": "Its own record has further notes. In C_Al–Cl_O(+3), C has left its site. In C_Al–Cl_O(+2), C has left its site. r²SCAN's rests on an extended curve.", "HSE06": 1.29, "DD-r²SCAN": 1.55, "HISS": 1.54, "r²SCAN": 1.01}, {"member": "C_Al–Ca_Al", "note": "Its own record has further notes. HSE06's and r²SCAN's rest on an extended curve.", "HSE06": 1.38, "DD-r²SCAN": 1.69, "HISS": 1.69, "r²SCAN": 0.75}, {"member": "C_Al–Ga_Al", "note": "Its own record has further notes. r²SCAN's rests on an extended curve.", "HSE06": 1.22, "DD-r²SCAN": 1.59, "HISS": 1.58, "r²SCAN": 0.75}, {"member": "C_Al–Y_Al", "note": "Its own record has further notes. HSE06's and r²SCAN's rest on an extended curve.", "HSE06": 1.37, "DD-r²SCAN": 1.65, "HISS": 1.65, "r²SCAN": 0.93}, {"member": "C_Al–La_Al", "note": "Its own record has further notes. r²SCAN's rests on an extended curve. In HSE06, DD-r²SCAN, HISS and r²SCAN C_Al–La_Al(+2) changes its electronic state on the way to the conduction band, probably as its remaining hole hops to the carrier's atom.", "HSE06": 1.29, "DD-r²SCAN": 1.66, "HISS": 1.63, "r²SCAN": 0.72}]}, {"quantity": "the classical barrier to capturing a hole, in eV, where the level is in the gap and the curves give one under 2.5", "methods_and_checks": ["DFT, in supercells of 120 to 224 sites, with the screened hybrid HSE06, r²SCAN with 1/ε∞ of exact exchange (DD-r²SCAN), the middle-range hybrid HISS and plain r²SCAN. Each has its own band edges and its own curves, along the line between the two charges' minima. A small v is a vacancy. These missed their lab check: half of 16 in HSE06 were 0.12 to 2.3 eV where the measured activation energy is under 0.09, so a high one doesn't show that the real capture is slow."], "members": [{"member": "C_Al", "note": "Its own record has further notes.", "DD-r²SCAN": 0.01}, {"member": "C_Al–v_Al", "note": "Its own record has further notes. In C_Al–v_Al(+3), C has left its site. In C_Al–v_Al(+2), C has left its site. HISS's rests on an extended curve.", "DD-r²SCAN": 0.01, "HISS": 0.09}, {"member": "C_Al–C_Al", "note": "Its own record has further notes.", "DD-r²SCAN": 0.01}, {"member": "C_Al–N_O", "note": "+3 is never the stable charge. +2 is never the stable charge. Its own record has further notes. In DD-r²SCAN the carrier moves to other atoms on the way to the valence band, and the curves follow it.", "DD-r²SCAN": 0.02, "HISS": 0.03}, {"member": "C_Al–O_i", "note": "Its own record has further notes.", "DD-r²SCAN": 0.01, "HISS": 0.09}, {"member": "C_Al–F_O", "DD-r²SCAN": 0.01}, {"member": "C_Al–Mg_Al", "note": "Its own record has further notes.", "DD-r²SCAN": 0.03}, {"member": "C_Al–Cl_O", "note": "Its own record has further notes. In C_Al–Cl_O(+3), C has left its site. In C_Al–Cl_O(+2), C has left its site. HSE06's and DD-r²SCAN's rest on an extended curve.", "HSE06": 0.08, "DD-r²SCAN": 0.01, "HISS": 0.02}, {"member": "C_Al–Ca_Al", "note": "Its own record has further notes.", "DD-r²SCAN": 0.04}, {"member": "C_Al–Ga_Al", "note": "Its own record has further notes.", "DD-r²SCAN": 0.02}, {"member": "C_Al–Y_Al", "note": "Its own record has further notes.", "DD-r²SCAN": 0.02}, {"member": "C_Al–La_Al", "note": "Its own record has further notes. DD-r²SCAN's rests on an extended curve.", "DD-r²SCAN": 0.04}]}]}